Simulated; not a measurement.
{"formula": "YRuF6", "space_group": "R-3", "property": "electric field gradients and quadrupole couplings", "method": {"name": "r²SCAN", "program": "dft", "known_error": "In our tests on 74 crystals, none a known magnet or with a U, 83 quadrupole couplings lay typically 10% from the measured ones, but small ones can be far off, and in four salts with nearly degenerate d orbitals Fe's Mössbauer splittings were mostly 1.6 to 3 times too large."}, "notes": ["The gradients are for atoms at rest. Vzz is the tensor's principal value of largest size. A coupling is the size of eQVzz/h, for the isotope's tabulated quadrupole moment Q (Stone, IAEA, INDC(NDS)-0833, 2021).", "The gradients are those of the magnetic state, whose order, uneven filling of the orbitals or slight distortion can give a site a gradient or an asymmetry that the structure's symmetry forbids. Where it makes a site's atoms differ, the largest is given. An NQR line leaves out the hyperfine field of that order, which would split it.", "The remaining notes are on the crystal's structure and ground state.", "r²SCAN can choose the wrong magnetic order, or give one to a crystal that really has none."], "caution": "The crystal's structure or ground state is in some doubt; see the notes after the results.", "values": {"sites": {"Y": {"Vzz_1e21_V_per_m2": -1.12, "asymmetry": 0.0}, "Ru": {"Vzz_1e21_V_per_m2": 20.7, "asymmetry": 0.0, "Vzz_axis": "along c", "isotope": "101Ru", "quadrupole_coupling_size_MHz": 231, "highest_NQR_line_MHz": 69.2}, "F": {"Vzz_1e21_V_per_m2": 11.9, "asymmetry": 0.11}}}, "structure": {"cell": {"a": 5.408, "c": 14.527}, "sites": [["Y", "3a", 0, 0, 0], ["Ru", "3b", 0, 0, 0.5], ["F", "18f", -0.0511, 0.3002, 0.9133]], "relaxed_in": "r²SCAN", "starting_structure": "a calculated one from the Open Quantum Materials Database"}, "ground_state": {"method": "r²SCAN", "program": "dft", "energy_above_hull_meV_per_atom": 81, "magnetic_order": "ferromagnetic", "kind_of_order_is_decided_in_this_method": false}, "notes_on_the_results": {"notes": ["By Löwdin's projections, Ru's d orbitals hold 6.18 electrons, and dxy + dx²−y² − (dxz + dyz)/2 − dz² is +0.60, with z along the axis of Vzz. These counts move charge from anions to cations, so they compare only between sites with like neighbours, and to about 0.03 electron. A positive imbalance makes Vzz more positive, but uneven p orbitals, which aren't counted, often outweigh it.", "The remaining notes are on the crystal's structure and ground state.", "The magnetic order is undecided, since the lowest states are too close to rank with confidence.", "The gap depends on the order: in r²SCAN and on the same k-points, another state, with opposed spins and no net moment, has a gap that is 0.09 eV wider.", "Without a U, the gap in r²SCAN of a compound with moments on an open d shell can be several times too narrow.", "The ground state leaves out spin–orbit coupling, which is strong on Ru, and can change or remove the moments, and with them the order and any gap."]}, "run_times": {"this_property": ["r²SCAN single point with electric field gradients (8 atoms, 400 k-points, spin-polarised): 18 s on 4 vCPUs (AMD EPYC).", "r²SCAN single point (8 atoms, 400 k-points, spin-polarised): 25 s on 4 vCPUs (AMD EPYC).", "Together these used 2.9 vCPU-minutes."]}}